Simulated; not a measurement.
{"formula": "C17H14N2O3", "space_group": "P-1", "property": "Bader charges", "method": {"name": "r²SCAN+rVV10, with Bader's analysis of the density", "program": "our DFT code", "known_error": "In our tests on over 100 crystals, our DFT code's and VASP's mean charges of an element differed by 0.01 e in the median, and by about 0.3 e at most, in perchlorates, where our DFT code's match a calculation with all the electrons."}, "notes": ["Sites are numbered by element in the order of the structure's list, and are given only where an element's atoms differ by 0.05 e or more.", "A Bader charge is not an oxidation state: in a salt it's usually smaller, and in an alloy it also counts how the atoms share the space.", "Our own script averages the atoms' charges, and gives any maximum of the density on a bond between two like atoms of a non-metal or metalloid to those atoms.", "The remaining notes are on the crystal's structure and ground state.", "In a crystal of molecules, the gap in r²SCAN+rVV10 was typically 35 to 45% narrower than by G₀W₀ in our tests."], "structure": {"cell": {"a": 8.147, "b": 8.567, "c": 10.257, "alpha": 73.15, "beta": 71.9, "gamma": 86.02}, "sites": [["C", "2i", -0.0007, 0.1379, 0.0806], ["C", "2i", 0.0449, 0.2821, 0.9703], ["C", "2i", 0.0807, 0.628, 0.0843], ["C", "2i", 0.0855, 0.2784, 0.4593], ["C", "2i", 0.093, 0.7869, 0.4755], ["C", "2i", 0.1561, 0.3654, 0.5259], ["C", "2i", 0.1715, 0.9203, 0.8638], ["C", "2i", 0.1748, 0.8194, 0.3285], ["C", "2i", 0.1864, 0.2667, 0.3248], ["C", "2i", 0.1913, 0.8064, 0.5598], ["C", "2i", 0.23, 0.3349, 0.9117], ["C", "2i", 0.2501, 0.6868, 0.0299], ["C", "2i", 0.2958, 0.8326, 0.922], ["C", "2i", 0.3177, 0.4386, 0.4555], ["C", "2i", 0.3473, 0.3436, 0.2628], ["C", "2i", 0.3484, 0.864, 0.2738], ["C", "2i", 0.3637, 0.853, 0.4956], ["H", "2i", 0.0451, 0.514, 0.1679], ["H", "2i", 0.0986, 0.0681, 0.12], ["H", "2i", 0.0864, 0.3797, 0.6302], ["H", "2i", 0.1053, 0.8078, 0.2574], ["H", "2i", 0.1416, 0.2003, 0.2667], ["H", "2i", 0.1379, 0.7798, 0.6748], ["H", "2i", 0.3376, 0.0818, 0.7191], ["H", "2i", 0.3495, 0.6216, 0.0726], ["H", "2i", 0.3713, 0.5101, 0.5048], ["H", "2i", 0.3932, 0.4899, 0.7546], ["H", "2i", 0.4159, 0.8844, 0.1607], ["H", "2i", 0.4278, 0.8788, 0.8834], ["H", "2i", 0.425, 0.3387, 0.1572], ["H", "2i", 0.4427, 0.866, 0.5599], ["O", "2i", 0.2093, 0.0601, 0.7571], ["O", "2i", 0.265, 0.4552, 0.7914], ["O", "2i", 0.3389, 0.2721, 0.9693], ["N", "2i", 0.4127, 0.4295, 0.3258], ["N", "2i", 0.443, 0.88, 0.3553]], "relaxed_in": "r²SCAN+rVV10", "starting_structure": "a measured one from the Crystallography Open Database"}, "values": {"mean_charges_e": {"C": 0.24, "H": 0.16, "O": -1.24, "N": -1.33}, "charges_of_unlike_sites_e": {"C1": -0.03, "C2": -0.01, "C3": -0.04, "C4": -0.01, "C5": -0.01, "C6": -0.01, "C7": 0.58, "C8": -0.03, "C9": -0.03, "C10": -0.02, "C11": 1.67, "C12": -0.04, "C13": -0.05, "C14": 0.55, "C15": 0.54, "C16": 0.54, "C17": 0.54, "H1": 0.06, "H2": 0.07, "H3": 0.09, "H4": 0.1, "H5": 0.09, "H6": 0.09, "H7": 0.63, "H8": 0.07, "H9": 0.07, "H10": 0.64, "H11": 0.1, "H12": 0.06, "H13": 0.1, "H14": 0.07}, "mean_basin_volumes_Å3": {"C": 10.0, "H": 5.2, "O": 17.5, "N": 15.1}}, "ground_state": {"method": "r²SCAN+rVV10", "program": "our DFT code", "energy_above_hull_meV_per_atom": 195, "magnetic_order": "none"}, "run_times": {"this_property": ["Our DFT code, r²SCAN+rVV10 single point with Bader charges (72 atoms, 75 k-points): 36 s on 16 vCPUs (AMD EPYC)."]}}